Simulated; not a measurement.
{"formula": "KSe2I4", "space_group": "P1", "property": "electric field gradients and quadrupole couplings", "method": {"name": "r²SCAN+rVV10", "program": "dft", "known_error": "In our tests on 74 crystals, 83 quadrupole couplings of various elements lay typically 10% from the measured ones, and within 25% four times in five, though small ones can be far off."}, "notes": ["The gradients are for atoms at rest. Vzz is the tensor's principal value of largest size. A coupling is the size of eQVzz/h, for the isotope's tabulated quadrupole moment Q (Stone, IAEA, INDC(NDS)-0833, 2021). A site's number counts its element's sites in the structure's order.", "Spin–orbit coupling is left out, which can move the gradients at and beside I. In our tests it moved some heavy elements' by next to nothing, and Bi's in Bi₂Se₃ by over half.", "The remaining notes are on the crystal's structure and ground state.", "The gap of a halide in r²SCAN+rVV10 is typically 25 to 35% too narrow, by our tests.", "With spin–orbit coupling a gap in r²SCAN+rVV10 is usually too narrow, so it needn't be nearer the real one than the gap without."], "caution": "The crystal's structure or ground state is in some doubt; see the notes after the results.", "values": {"sites": {"K1": {"Vzz_1e21_V_per_m2": 0.79, "asymmetry": 0.65, "isotope": "39K", "quadrupole_coupling_size_MHz": 1.15, "highest_NQR_line_MHz": 0.615}, "K2": {"Vzz_1e21_V_per_m2": -0.78, "asymmetry": 0.68, "isotope": "39K", "quadrupole_coupling_size_MHz": 1.14, "highest_NQR_line_MHz": 0.613}, "Se1": {"Vzz_1e21_V_per_m2": -54.7, "asymmetry": 0.45}, "Se2": {"Vzz_1e21_V_per_m2": -55.2, "asymmetry": 0.48}, "Se3": {"Vzz_1e21_V_per_m2": -60.5, "asymmetry": 0.39}, "Se4": {"Vzz_1e21_V_per_m2": -57.0, "asymmetry": 0.49}, "I1": {"Vzz_1e21_V_per_m2": 147, "asymmetry": 0.07, "Vzz_axis": "towards a neighbouring I", "isotope": "127I", "quadrupole_coupling_size_MHz": 2443, "highest_NQR_line_MHz": 732}, "I2": {"Vzz_1e21_V_per_m2": 98.7, "asymmetry": 0.17, "Vzz_axis": "towards a neighbouring I", "isotope": "127I", "quadrupole_coupling_size_MHz": 1643, "highest_NQR_line_MHz": 490}, "I3": {"Vzz_1e21_V_per_m2": 67.7, "asymmetry": 0.16, "Vzz_axis": "towards a neighbouring I", "isotope": "127I", "quadrupole_coupling_size_MHz": 1126, "highest_NQR_line_MHz": 336}, "I4": {"Vzz_1e21_V_per_m2": 130, "asymmetry": 0.05, "Vzz_axis": "towards a neighbouring I", "isotope": "127I", "quadrupole_coupling_size_MHz": 2166, "highest_NQR_line_MHz": 650}, "I5": {"Vzz_1e21_V_per_m2": 141, "asymmetry": 0.07, "Vzz_axis": "towards a neighbouring I", "isotope": "127I", "quadrupole_coupling_size_MHz": 2344, "highest_NQR_line_MHz": 702}, "I6": {"Vzz_1e21_V_per_m2": 69.1, "asymmetry": 0.09, "Vzz_axis": "towards a neighbouring I", "isotope": "127I", "quadrupole_coupling_size_MHz": 1149, "highest_NQR_line_MHz": 344}, "I7": {"Vzz_1e21_V_per_m2": 69.3, "asymmetry": 0.14, "Vzz_axis": "towards a neighbouring I", "isotope": "127I", "quadrupole_coupling_size_MHz": 1152, "highest_NQR_line_MHz": 344}, "I8": {"Vzz_1e21_V_per_m2": 58.1, "asymmetry": 0.68, "Vzz_axis": "at 13° to its shortest bond (to I)", "isotope": "127I", "quadrupole_coupling_size_MHz": 967, "highest_NQR_line_MHz": 270}}}, "structure": {"cell": {"a": 5.805, "b": 10.562, "c": 9.712, "alpha": 81.35, "beta": 79.73, "gamma": 74.9}, "sites": [["K", "1a", 0, 0, 0], ["K", "1a", 0.4026, 0.3907, 0.355], ["Se", "1a", 0.2188, 0.2435, 0.1039], ["Se", "1a", 0.5445, 0.2692, 0.9178], ["Se", "1a", 0.6729, 0.4575, 0.9214], ["Se", "1a", 0.906, 0.4343, 0.1065], ["I", "1a", 0.3262, 0.6402, 0.6529], ["I", "1a", 0.1271, 0.2053, 0.65], ["I", "1a", 0.3301, 0.7186, 0.1758], ["I", "1a", 0.495, 0.9855, 0.7324], ["I", "1a", 0.5575, 0.9031, 0.2674], ["I", "1a", 0.8107, 0.0829, 0.3462], ["I", "1a", 0.7858, 0.515, 0.496], ["I", "1a", 0.8862, 0.747, 0.8397]], "relaxed_in": "r²SCAN+rVV10", "starting_structure": "a calculated one from the Alexandria database"}, "ground_state": {"method": "r²SCAN+rVV10", "program": "dft", "energy_above_hull_meV_per_atom": 52, "magnetic_order": "none"}, "notes_on_the_results": {"notes": ["By Löwdin's projections, I1's p orbital along the axis of Vzz holds 1.05 electrons, and the two across it 1.95 each on average; I4's p orbital along the axis of Vzz holds 1.13 electrons, and the two across it 1.95 each on average; I5's p orbital along the axis of Vzz holds 1.08 electrons, and the two across it 1.96 each on average. These counts move charge from anions to cations, so they compare only between sites with like neighbours, and to about 0.03 electron. In our tests such counts followed large changes of a gradient, but not always those of about 10%.", "The remaining notes are on the crystal's structure and ground state.", "The crystal's relaxation moved far from the starting structure."]}, "run_times": {"this_property": ["r²SCAN+rVV10 single point with electric field gradients (14 atoms, 72 k-points): 59 s on 16 vCPUs (Intel Xeon).", "r²SCAN+rVV10 single point (14 atoms, 72 k-points): 93 s on 16 vCPUs (Intel Xeon).", "Together these used 41 vCPU-minutes."]}}